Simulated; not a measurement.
{"material": "amorphous SiO₂/largely crystalline HfO₂ with an oxide layer of 50% Tc and 50% Yb", "family": "dipole layers between amorphous silica and largely crystalline hafnia", "design": {"dopant": "Tc", "codopant": "Yb", "share": 50}, "added_cations_1e14_per_cm2": {"Tc": 3.63, "Yb": 3.63}, "method": "Learned potentials made this structure. NEP89 quenched the two films, and PET-MAD relaxed them, and then, with every mass set to 25 u, melted the middle of the stack at 5000 K, held it at 3200 K for 4.5 ps, cooled it to 1400 K in 9 ps and then to 100 K, and relaxed it. r²SCAN in VASP at 420 eV (PAW, Γ point, dipole correction) then relaxed it for up to 12 steps, towards 0.12 eV/Å. Atoms tagged 0 stayed where the potentials put them, and those tagged 2 moved as one body. A threshold shift is the vacuum step of a blank, which is the same stack with a layer of HfO₂, less this stack's. The learned potential is poor for open 4f shells, so it melted Lu in place of Yb, and only the DFT relaxation tells the two apart. There Yb is trivalent, with its 4f electrons held in the core, so their levels are left out of the gap. In trials with Tc alone, no chain of bonds joined the silica to the hafnia in 8 of 11 cells. The shift of such a cell is that of two separate faces with the oxide between them, and not of a bonded gate stack. Our DFT code has no PAW file of Eu, Gd or Yb with 4f in the core, so VASP calculated these cells. The undoped ones are our DFT code's.", "check_against_measurements": "This method missed its check: for six elements, differences between mean shifts were 0.32 V off, where 0.25 was allowed and predicting no change gives 0.44. That supports a large change's direction, and not its size. The other quantities are unchecked. No measured shift was compared for Tc. No measured shift was compared for Yb.", "limits": "There is no silicon channel, gate metal or fixed charge, and the layer was put at the interface by hand. The potentials have no explicit long-range electrostatics. PET-MAD's energies favour large dipoles more than r²SCAN's do, so it probably exaggerates differences between layers. The slab's free faces can set its gap. The melt's height is fixed by an assumed volume for each oxide, which the added thickness mostly repeats.", "note": "This is one small glass. Its step scatters from glass to glass by 0.6 to 1.2 V, depending on the layer, so only the mean of many is a prediction. A state's shares are of its weight inside VASP's PAW spheres, and another division would give other shares.", "zero_of_the_shifts": "The blank only adds HfO₂ to HfO₂, which should shift nothing, yet its vacuum step lies 0.26 ± 0.05 V from that of the stack with no layer, for an unknown cause. So the zero of these shifts is unsure by about that much, and those from the blank were mostly more negative than the measured ones.", "r2SCAN": {"vacuum_step_hafnia_less_silica_eV": -1.269, "slab_gap_eV": 0.913, "highest_filled_state_shares": {"O": 0.8, "Si": 0.0, "Hf": 0.07, "Yb": 0.13, "Tc": 0.0}, "lowest_empty_state_shares": {"O": 0.36, "Si": 0.01, "Hf": 0.01, "Yb": 0.04, "Tc": 0.59}, "threshold_shift_V": 0.242, "largest_force_left_eV_per_angstrom": 0.695, "dopants": {"Tc": {"effective_coordination_number": 4.02, "oxygen_bond_angstrom": 1.722, "share_of_its_oxygens_on_Si": 0.06, "share_of_its_oxygens_on_Hf": 0.35}, "Yb": {"effective_coordination_number": 5.49, "oxygen_bond_angstrom": 2.207, "share_of_its_oxygens_on_Si": 0.27, "share_of_its_oxygens_on_Hf": 0.59}}, "Si_O_Si_bridges": 44, "oxygens_on_one_Si": 8, "O_O_bonds": 0}, "structure_from_the_learned_potentials": {"cell_angstrom": [10.5, 10.5, 31.0], "elements": "O Si O Si O O O O O O Si O Si O O O O Si O Si O O O Si O O Si O O O O Si Si Si O O Si O Si O O O O O O O Si Si Si O Si O Si Si O Si O O O O Si O Si Si O O O O O O Si O O Hf O O O O O O O Hf O O Hf O O Hf Hf Hf Hf O O O O O Hf O O O O O Hf O Hf Hf Hf O Hf O Hf Hf O O O Hf O Hf Hf O O O O Hf O O O O O O Hf O O Hf O O Hf O O Hf Hf O O O O Yb O O O O Tc O O Yb Yb O O Tc O Tc O O O O O O Tc O Yb O O O", "tags": "1000110001011011010110111001100111110001110011100010011110000100000001001121121222111222111222112121122121211221121121122122122221122211211222111111111111111111111111111111", "positions_angstrom": [[0.826, 1.753, 12.658], [8.499, 0.38, 6.563], [6.005, 5.307, 8.155], [9.253, 5.872, 7.098], [7.95, 4.108, 12.696], [6.857, 3.722, 10.185], [2.183, 1.842, 8.344], [8.112, 10.235, 8.006], [0.698, 2.908, 6.423], [6.171, 8.997, 9.419], [9.8, 2.844, 7.27], [9.485, 5.498, 10.582], [0.977, 1.888, 9.443], [5.594, 0.103, 7.537], [1.074, 3.144, 10.459], [8.981, 0.901, 11.587], [1.512, 9.627, 8.012], [6.473, 8.472, 10.914], [10.091, 1.973, 8.607], [9.157, 6.93, 10.009], [4.315, 4.076, 9.814], [7.318, 10.379, 5.551], [6.862, 0.959, 9.878], [4.012, 4.398, 11.38], [6.931, 9.737, 11.84], [7.854, 5.862, 6.266], [1.434, 7.113, 6.249], [0.267, 9.69, 12.516], [2.921, 8.208, 9.937], [1.994, 0.681, 5.983], [9.397, 4.352, 7.637], [0.583, 8.18, 12.08], [0.066, 0.613, 11.796], [1.432, 3.158, 12.074], [0.288, 0.635, 17.069], [5.046, 7.891, 11.514], [5.011, 2.874, 6.348], [5.503, 6.865, 6.048], [4.252, 7.87, 6.056], [7.746, 7.456, 10.743], [2.277, 7.987, 12.355], [0.842, 0.556, 10.36], [9.069, 6.907, 8.361], [4.816, 9.271, 5.34], [10.398, 7.9, 10.625], [3.362, 5.895, 11.403], [6.75, 3.553, 11.848], [2.5, 8.381, 8.404], [2.096, 2.129, 6.739], [8.59, 2.023, 6.541], [3.476, 7.496, 11.279], [5.71, 4.23, 5.767], [5.738, 3.947, 9.031], [10.492, 1.657, 18.349], [5.381, 4.354, 12.22], [7.371, 0.754, 11.419], [3.559, 1.669, 15.028], [1.685, 7.072, 7.868], [0.053, 6.23, 6.13], [9.991, 10.393, 6.257], [1.025, 9.971, 6.482], [6.613, 1.947, 12.18], [6.66, 10.376, 8.718], [6.28, 5.552, 6.554], [3.852, 8.416, 7.522], [5.303, 1.534, 5.466], [3.381, 3.003, 6.314], [5.571, 2.79, 7.893], [1.128, 8.597, 5.654], [0.811, 4.351, 12.909], [5.718, 0.02, 5.913], [2.946, 6.941, 5.563], [0.411, 9.082, 18.543], [0.837, 7.04, 18.666], [6.413, 9.242, 23.84], [2.941, 7.267, 18.76], [7.884, 0.077, 16.986], [6.41, 3.995, 23.842], [5.776, 9.129, 17.998], [8.163, 3.669, 25.653], [8.163, 8.92, 25.653], [4.661, 5.109, 24.135], [6.523, 6.187, 20.38], [2.298, 9.67, 20.44], [9.755, 1.882, 21.623], [9.912, 9.243, 23.837], [1.169, 1.226, 25.6], [8.161, 10.358, 24.127], [1.468, 3.851, 19.995], [6.467, 4.309, 21.26], [8.665, 4.313, 18.702], [9.915, 1.268, 23.646], [4.663, 1.226, 25.599], [2.909, 3.996, 23.842], [7.856, 2.596, 21.596], [6.873, 1.06, 19.345], [4.663, 10.356, 24.128], [4.615, 0.172, 22.081], [1.16, 3.666, 25.66], [1.479, 9.454, 15.18], [9.91, 3.867, 20.383], [6.412, 6.519, 23.65], [2.911, 7.772, 25.232], [1.375, 2.406, 18.646], [2.911, 2.52, 25.227], [3.369, 5.54, 17.631], [9.912, 2.522, 25.228], [5.352, 2.613, 20.978], [2.759, 0.822, 21.379], [1.157, 8.92, 25.654], [1.162, 5.107, 24.135], [9.813, 6.118, 21.402], [1.431, 2.445, 21.399], [2.914, 1.273, 23.64], [8.403, 0.154, 21.954], [3.125, 6.272, 21.488], [4.658, 3.667, 25.656], [6.605, 7.676, 21.557], [5.105, 2.41, 18.875], [9.915, 3.992, 23.841], [8.155, 1.23, 25.597], [9.977, 0.953, 19.764], [1.168, 6.479, 25.604], [1.161, 10.359, 24.127], [8.688, 7.824, 21.508], [2.916, 6.522, 23.648], [2.91, 9.247, 23.845], [9.911, 6.518, 23.65], [8.164, 6.478, 25.606], [6.706, 6.109, 14.638], [6.485, 0.908, 21.475], [6.41, 1.269, 23.641], [4.663, 8.916, 25.653], [6.413, 7.77, 25.232], [0.831, 0.125, 22.091], [5.858, 0.209, 14.624], [9.912, 7.775, 25.229], [4.71, 5.144, 22.095], [3.154, 4.905, 20.054], [6.41, 2.521, 25.225], [8.164, 5.108, 24.133], [4.662, 6.476, 25.61], [8.427, 9.095, 19.098], [6.84, 3.83, 19.246], [9.542, 6.124, 19.279], [10.287, 9.36, 20.717], [0.848, 7.411, 20.692], [6.284, 9.417, 20.582], [7.668, 7.816, 16.502], [0.063, 7.174, 13.261], [6.937, 6.319, 16.284], [2.846, 9.824, 17.492], [4.412, 7.752, 21.305], [1.741, 7.299, 14.71], [9.561, 5.302, 12.584], [6.004, 2.959, 14.987], [3.05, 3.301, 12.063], [5.194, 1.542, 15.421], [3.869, 1.036, 19.618], [1.282, 9.587, 16.939], [1.189, 5.25, 21.944], [8.157, 5.156, 22.088], [9.352, 2.692, 17.858], [1.372, 5.155, 18.178], [0.853, 7.695, 16.664], [5.394, 1.274, 17.206], [7.19, 10.033, 18.407], [2.934, 6.058, 15.807], [4.086, 9.075, 19.606], [8.088, 5.111, 16.885], [5.438, 6.253, 17.167], [4.145, 3.74, 17.842]]}, "structure_after_r2SCAN": {"cell_angstrom": [10.5, 10.5, 31.0], "elements": "O Si O Si O O O O O O Si O Si O O O O Si O Si O O O Si O O Si O O O O Si Si Si O O Si O Si O O O O O O O Si Si Si O Si O Si Si O Si O O O O Si O Si Si O O O O O O Si O O Hf O O O O O O O Hf O O Hf O O Hf Hf Hf Hf O O O O O Hf O O O O O Hf O Hf Hf Hf O Hf O Hf Hf O O O Hf O Hf Hf O O O O Hf O O O O O O Hf O O Hf O O Hf O O Hf Hf O O O O Yb O O O O Tc O O Yb Yb O O Tc O Tc O O O O O O Tc O Yb O O O", "tags": "1000110001011011010110111001100111110001110011100010011110000100000001001121121222111222111222112121122121211221121121122122122221122211211222111111111111111111111111111111", "positions_angstrom": [[0.717, 1.89, 12.685], [8.499, 0.38, 6.563], [6.005, 5.307, 8.155], [9.253, 5.872, 7.098], [7.967, 3.982, 12.634], [6.845, 3.658, 10.178], [2.183, 1.842, 8.344], [8.112, 10.235, 8.006], [0.698, 2.908, 6.423], [6.196, 8.975, 9.403], [9.8, 2.844, 7.27], [9.536, 5.533, 10.567], [0.98, 1.931, 9.45], [5.594, 0.103, 7.537], [1.047, 3.222, 10.465], [8.978, 0.902, 11.586], [1.512, 9.627, 8.012], [6.463, 8.425, 10.895], [10.091, 1.973, 8.607], [9.157, 6.963, 9.994], [4.31, 4.094, 9.82], [7.318, 10.379, 5.551], [6.849, 0.933, 9.894], [4.019, 4.37, 11.391], [6.989, 9.66, 11.82], [7.854, 5.862, 6.266], [1.434, 7.113, 6.249], [0.301, 9.746, 12.549], [2.938, 8.167, 9.92], [1.994, 0.681, 5.983], [9.397, 4.352, 7.637], [0.502, 8.222, 12.077], [0.056, 0.666, 11.83], [1.388, 3.246, 12.081], [0.432, -0.106, 16.517], [5.026, 7.868, 11.491], [5.011, 2.874, 6.348], [5.503, 6.865, 6.048], [4.252, 7.87, 6.056], [7.704, 7.361, 10.738], [2.167, 7.868, 12.261], [0.883, 0.638, 10.424], [9.069, 6.907, 8.361], [4.816, 9.271, 5.34], [10.315, 8.022, 10.596], [3.379, 5.868, 11.506], [6.732, 3.439, 11.827], [2.5, 8.381, 8.404], [2.096, 2.129, 6.739], [8.59, 2.023, 6.541], [3.452, 7.474, 11.269], [5.71, 4.23, 5.767], [5.738, 3.947, 9.031], [10.609, 0.981, 17.759], [5.389, 4.267, 12.211], [7.376, 0.69, 11.417], [2.955, 1.17, 15.036], [1.685, 7.072, 7.868], [0.053, 6.23, 6.13], [9.991, 10.393, 6.257], [1.025, 9.971, 6.482], [6.585, 1.852, 12.192], [6.66, 10.376, 8.718], [6.28, 5.552, 6.554], [3.852, 8.416, 7.522], [5.303, 1.534, 5.466], [3.381, 3.003, 6.314], [5.571, 2.79, 7.893], [1.128, 8.597, 5.654], [0.84, 4.533, 12.935], [5.718, 0.02, 5.913], [2.946, 6.941, 5.563], [0.531, 8.345, 17.995], [0.924, 6.312, 18.165], [6.515, 8.554, 23.186], [3.033, 6.456, 18.54], [7.903, -0.581, 16.344], [6.512, 3.307, 23.187], [5.819, 8.488, 17.413], [8.265, 2.981, 24.998], [8.264, 8.232, 24.999], [4.762, 4.421, 23.481], [6.62, 5.483, 19.796], [2.454, 8.963, 19.908], [9.867, 1.206, 21.001], [10.013, 8.555, 23.183], [1.271, 0.539, 24.946], [8.263, 9.67, 23.473], [1.567, 3.141, 19.448], [6.577, 3.599, 20.67], [8.781, 3.579, 18.128], [10.016, 0.58, 22.992], [4.765, 0.539, 24.945], [3.011, 3.308, 23.188], [7.956, 1.884, 21.002], [6.941, 0.389, 18.71], [4.765, 9.669, 23.474], [4.72, -0.532, 21.434], [1.262, 2.979, 25.006], [1.744, 8.648, 14.777], [9.993, 3.082, 19.763], [6.514, 5.831, 22.996], [3.013, 7.085, 24.578], [1.493, 1.707, 18.083], [3.013, 1.832, 24.573], [3.51, 4.808, 17.227], [10.014, 1.834, 24.574], [5.481, 1.914, 20.392], [2.848, 0.135, 20.779], [1.259, 8.232, 25.0], [1.264, 4.419, 23.48], [9.885, 5.479, 20.824], [1.503, 1.748, 20.837], [3.016, 0.585, 22.986], [8.515, -0.55, 21.307], [3.272, 5.566, 20.78], [4.759, 2.979, 25.002], [6.676, 6.974, 20.979], [5.204, 1.73, 18.312], [10.017, 3.304, 23.187], [8.257, 0.542, 24.943], [10.063, 0.252, 19.14], [1.27, 5.791, 24.95], [1.262, 9.671, 23.472], [8.734, 7.134, 20.929], [3.018, 5.835, 22.993], [3.012, 8.559, 23.191], [10.013, 5.831, 22.996], [8.266, 5.791, 24.951], [6.658, 5.734, 14.3], [6.591, 0.212, 20.856], [6.512, 0.581, 22.987], [4.765, 8.228, 24.999], [6.515, 7.083, 24.578], [0.896, -0.555, 21.452], [5.051, -0.119, 13.929], [10.014, 7.087, 24.575], [4.818, 4.445, 21.461], [3.345, 4.043, 19.458], [6.512, 1.834, 24.571], [8.266, 4.421, 23.478], [4.764, 5.788, 24.955], [8.514, 8.449, 18.484], [6.964, 3.121, 18.663], [9.646, 5.384, 18.697], [10.211, 8.696, 20.167], [0.8, 6.801, 20.134], [6.407, 8.725, 19.968], [7.839, 7.167, 16.233], [-0.108, 7.166, 13.147], [6.979, 5.756, 15.938], [2.916, 9.055, 17.076], [4.573, 7.051, 20.785], [1.802, 6.362, 14.156], [9.427, 5.344, 12.524], [5.258, 2.568, 14.474], [2.998, 3.34, 12.107], [4.63, 1.105, 15.002], [3.956, 0.386, 19.041], [1.377, 8.848, 16.439], [1.318, 4.581, 21.232], [8.27, 4.447, 21.459], [9.486, 2.008, 17.217], [1.495, 4.45, 17.684], [0.96, 6.925, 16.158], [5.394, 0.647, 16.58], [7.264, 9.359, 17.779], [3.1, 5.43, 15.436], [4.225, 8.396, 19.101], [8.102, 4.448, 16.337], [5.531, 5.675, 16.883], [4.315, 3.042, 17.191]]}, "run_times": ["melt and quench of 2 cells with the learned potential PET-MAD, 64 runs (172 atoms): 3,918 to 6,129 s each on 4 vCPUs (AMD EPYC).", "r²SCAN relaxation in VASP, 125 runs (172 atoms): 1,512 to 23,569 s each on 16 vCPUs (AMD EPYC, Intel Xeon).", "HSE06 single point in VASP, 4 runs (172 atoms): 1,584 to 2,868 s each on 16 vCPUs (AMD EPYC).", "r²SCAN relaxation in VASP, with no result as it passed its time limit, 2 runs: 24,004 s each on 16 vCPUs (AMD EPYC)."]}